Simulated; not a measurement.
{"formula": "Y3Fe2Ge7", "space_group": "Cmmm", "property": "orbital make-up of the electronic states", "method": {"name": "r²SCAN, with Löwdin's projections of the states", "program": "our DFT code", "known_error": "In our tests on 61 crystals, our DFT code and VASP agreed within 0.05 eV on a centre and 1 point on a share nine times in ten, but another choice of orbitals often changes a share by 10 to 60% of itself, and typically moves a centre by 0.1 eV, or by 0.3 for an early metal's d and 0.7 for a metal's p."}, "notes": ["Our DFT code projects the states on free atoms' orbitals, made orthogonal by Löwdin's method, and our own script averages over energy, so counts and shares are approximate.", "A shell's centre is the mean energy of the middle 80% of its filled states, over all its element's atoms, and its marks are the means around their 10% and 90% points. Its count includes its share of the bonds, so a formally empty shell has one too.", "Energies are from the Fermi level, and states are counted down to −12 eV, or −17 for Y 4d, Ge 4s and Ge 4p. A shell may have gaps between its marks, so its centre is a mean and needn't be a level. Weight in a distant band can pull a mark far out, and the centre too.", "Densities of states are of both spins, and are converged to about 5%, except beside narrow peaks and in dips. Those at the Fermi level are averaged over about 0.1 eV, so beside a steep edge they take in its tail.", "The rest of the states lies in shells that aren't named, such as most elements' outer s, or in no orbital, as between the atoms. Most metals' empty p shells aren't projected on, so their neighbours' counts and shares take in part of that weight.", "The d shell of Y is wide enough to take in part of the neighbours' states, so its weight in the filled states and at the Fermi level can be too high.", "The remaining notes are on the crystal's structure and ground state.", "r²SCAN puts the magnetic metals Cr, Fe and Co too low in energy beside many of their compounds, so one that has been made can seem unstable, most of all where that element is among its competing phases.", "r²SCAN can give a metal moments that are too large, or that the real one lacks, and can choose the wrong order."], "values": {"filled_shells": {"Y 4d": {"electrons_per_atom": 2.2, "centre_eV": -2.91, "lower_mark_eV": -8.8, "upper_mark_eV": -0.5}, "Fe 3d": {"electrons_per_atom": 7.0, "centre_eV": -2.13, "lower_mark_eV": -4.0, "upper_mark_eV": -0.6}, "Ge 4s": {"electrons_per_atom": 1.4, "centre_eV": -8.75, "lower_mark_eV": -11.1, "upper_mark_eV": -4.2}, "Ge 4p": {"electrons_per_atom": 2.8, "centre_eV": -3.28, "lower_mark_eV": -7.4, "upper_mark_eV": -0.9}}, "states_at_the_fermi_level_per_eV_per_atom": 0.49, "mean_states_per_eV_per_atom_in_ranges_from_the_fermi_level": {"−1.5 to 0 eV": 0.6, "−0.3 to 0 eV": 0.46, "0 to 0.3 eV": 0.49, "0 to 1.5 eV": 0.39}, "shares_at_the_fermi_level_percent": {"Fe 3d": 35, "Ge 4p": 30, "Y 4d": 23, "Ge 4s": 7, "the rest": 5}, "states_at_the_fermi_level_per_eV_per_atom_of_its_element": {"Y 4d": 0.46, "Fe 3d": 1.01, "Ge 4s": 0.055, "Ge 4p": 0.25}}, "structure": {"cell": {"a": 4.212, "b": 25.172, "c": 4.199}, "sites": [["Y", "2a", 0, 0, 0], ["Y", "4j", 0, 0.3155, 0.5], ["Fe", "4i", 0, 0.1276, 0], ["Ge", "2c", 0.5, 0, 0.5], ["Ge", "4i", 0, 0.2195, 0], ["Ge", "4i", 0, 0.4102, 0], ["Ge", "4j", 0, 0.0893, 0.5]], "relaxed_in": "r²SCAN", "starting_structure": "a calculated one from the Alexandria database"}, "ground_state": {"method": "r²SCAN", "program": "our DFT code", "energy_above_hull_meV_per_atom": 60, "magnetic_order": "antiferromagnetic"}, "notes_on_the_results": {"notes": ["Within 1.5 eV of the Fermi level the density of states, per eV and atom and averaged over about 0.1 eV, is highest (0.94) at −0.75 eV. It stays above half of that from −1.23 to −0.28 eV. Within 1.5 eV of the Fermi level it is lowest (0.27) at +1.10 eV."]}, "run_times": {"this_property": ["Our DFT code, r²SCAN single point with density of states (24 atoms, 9×9×9 k-mesh, 16×16×16 k-mesh for the density of states, spin-polarised): 7.2 min on 16 vCPUs (AMD EPYC)."]}}